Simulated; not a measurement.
{"title": "CHF₃ breaking its C–F bond, on bare β-Si₃N₄(0001)", "sort": "an etchant's dissociation", "process": "chemical etching, by neutral molecules or atoms in a vacuum, with no ions, light or solvent", "equation": "the surface + CHF₃(g) → CHF (on 1 N) + 2 F (each on 1 Si), with the surface's Si86–N97 parted, and Si86–N101 and Si89–N99 formed", "notation": "A star marks an atom that is bound to the rest of the solid, a dot a dangling bond, and (g) one molecule or atom in the gas.", "surface": "bare β-Si₃N₄(0001).", "molecules": ["CHF₃, trifluoromethane"], "series": [{"series": "A molecule breaks one of its bonds on a bare surface (the surface: bare β-Si₃N₄(0001))", "what_changes": "the etchant", "here": "CHF₃"}, {"series": "A molecule breaks one of its bonds on a bare surface (the etchant: CHF₃)", "what_changes": "the surface and its site", "here": "bare β-Si₃N₄(0001)"}], "method": {"slab": "The slab was cut from the bulk crystal, with five atomic planes. Its lowest layers are held at the bulk's places, and their cut bonds are capped with H. Its top was annealed with the learned potential PET-MAD-S 1.6, and r²SCAN+rVV10 then chose among several forms. For this record DFT relaxed all but the 60 held atoms of the slab's 123 (Si₄₅N₆₀H₁₈), in a periodic cell of 13.16 by 13.16 Å at 120° (1.50 nm²) that is 22.5 Å high. The cell's sides and the held atoms' places were set beforehand, with our DFT code, another plane-wave PAW code.", "dft": "Plane-wave PAW DFT in VASP 6.6.1, with a cutoff of 500 eV, the Γ point alone, Gaussian smearing of 0.01 eV and a dipole correction. Each gas is one molecule in a box, at the same cutoff. The PAW datasets are VASP's C_GW_new, F_GW_new, H_GW, N_GW_new and Si, whose projectors are applied in real space on slabs. Structures were converged on r²SCAN+rVV10's own forces, to 0.03 eV/Å unless a doubt says otherwise, by our optimiser, in which a learned potential only chooses the next point. Each energy is then a single point from a fresh start, with its total moment held at a whole number. Where a closed shell on a slab had orbitals that polarise easily, or a narrow gap, a start with opposed moments was tried too, and a triplet if that won, if the gap was narrow or, in r²SCAN+rVV10, if one atom had filled and empty levels close together. A molecule with a small gap was tried at other total moments. Other methods began from r²SCAN+rVV10's moments, and on a slab kept an open shell's total. The lowest state is given, and that search can miss a lower one. The values in HSE06-D3(BJ), rev-vdW-DF2 and RPBE are such single points on r²SCAN+rVV10's structures, and not those methods' own minima or saddles. RPBE has no dispersion term, so can put a state that dispersion binds, as it does a large adsorbed molecule, far too high. Short launches in RPBE start each run, seed its spins, and print the charges of r²SCAN+rVV10's orbitals, which they then hold still. Their energies and forces, of which VASP can warn, aren't used. HSE06's exact exchange is on VASP's coarser grid (PRECFOCK = Fast), which by an estimate puts about 1% of such cases off by 0.02 to 0.05 eV, or over 10% of a small value.", "search": "Paths were searched with the potential PET-MAD (PET-MAD-S 1.6, learned from r²SCAN without spin), with D3(BJ) added. From 8 choices of reacting atoms it relaxed 112 poses with the bonds half made, tried to climb from 17 of them to saddles, and drove the bonds from 10 other starts, and found 5 paths, repeats included. 2 of the lowest paths were then tried in DFT. The record gives one that runs downhill from the gas if there is one, and otherwise the lowest, preferring those without side reactions. Each saddle has a negative curvature in DFT, and was followed down on both sides. A lower path, or another reaction altogether, may exist. Any barrier between the gas and the path's start wasn't searched for in DFT. Beside those counts, a second search from 40 new starts, with another learned potential, offered DFT no further path. The lowest product was sought from poses of the whole gas, and then by 205 relaxations in another learned potential, with the fragments set down at random sites or as in like cases' products. DFT relaxed 2 of the forms that those searches gave. The times that are listed leave out those searches' runs on the potentials.", "zero_point_terms": "They are harmonic, from the vibrations of 12 atoms at and around the reacting bonds, with all the others held. DFT's are from central differences of 0.03 Å, which soften the turning of an X–H, so that a free H₂'s or HF's reads up to about 200i cm⁻¹. "}, "known_errors": ["This sort of step hasn't been checked against measurements. Where 17 saddles from the same search were set against experiments, mostly for small molecules on silicon and metals, r²SCAN+rVV10's energy from the gas was off by 0.38 eV on average (70% of their mean size), and too low in 16. These checks, and any counts of repeated searches, are from calculations in our DFT code, another code. The quickest 26 of 28 steps that were searched afresh in both codes had the same sort of outcome, though in one a search found only a part of the path. Their r²SCAN+rVV10 barriers and other energies differed by a mean 0.018 eV (under 2%), and by at most 0.05 eV but for two reaction energies (0.13 and 0.28 eV), whose searches probably found different products. The other 2 weren't compared.", "In a random 44 steps with a whole barrier, a harder search from another seed moved that by a mean 0.04 eV (3%), and lowered no highest saddle by over 0.05 eV, but in two it found only a barrier 0.3 or 0.5 eV (5 or 48%) higher. Of eight with a partial or stray path, it lowered one by 1.05 eV (75% of those barriers' mean). Of 11 with no barrier, it gave a saddle in one. ", "Energies are electronic ones, extrapolated to no smearing, with no zero-point, thermal or entropy terms and no spin–orbit coupling. They hold for this slab and coverage, and the slab's size wasn't varied for this case.", "The usual search tries only some starts, at nearby pairs of sites, so for a dissociation it can miss a much easier route, such as an attack from another side or by a farther atom."], "doubts": ["This is the cleaved face, whose threefold Si and twofold N atoms have states in the gap. The crystal's own narrow channels run straight through the slab, to its held back.", "Some of these results are doubtful; see the notes after them."], "reacting_bonds": {"mechanism_searched": "One C–F bond parts. The halves were drawn towards open atoms of the surface, but are free to end anywhere, or to part further.", "site_and_mechanism": "with F drawn to Si and C to N", "bonds_to_break": ["F126–C124"], "pairs_that_the_search_drew_together": ["Si85–F126", "N103–C124"]}, "outcome": "One saddle was found on the path. The lowest product found with the same fragments as the path's end is CHF (on 1 N) + 2 F (each on 1 Si). The lowest product found with just one bond parted gives -3.27 eV in r²SCAN+rVV10, but has a poor site or pose, and from a better one its fragments parted further as DFT relaxed them.", "values": [{"quantity": "barrier", "definition": "The energy of the saddle less that of the path's start.", "eV": {"r²SCAN+rVV10": 0.17, "HSE06-D3(BJ)": 0.25, "rev-vdW-DF2": 0.14, "RPBE": 0.2}, "agreement": "The slab's 3 methods with dispersion span 0.11 eV, or 65% of r²SCAN+rVV10's value.", "zero_point_term_to_add_eV": {"r²SCAN+rVV10": -0.05}}, {"quantity": "saddle's energy from the gas", "definition": "The energy of the saddle less that of the reactants apart. It's negative where the saddle lies below the gas's level.", "eV": {"r²SCAN+rVV10": -0.78, "HSE06-D3(BJ)": -0.52, "rev-vdW-DF2": -0.61, "RPBE": 0.14}, "agreement": "The slab's 3 methods with dispersion agree on the sign, and span 0.26 eV, or 33% of r²SCAN+rVV10's value. RPBE, without dispersion, has the opposite sign to r²SCAN+rVV10.", "zero_point_term_to_add_eV": {"r²SCAN+rVV10": -0.03}}, {"quantity": "reverse barrier", "definition": "The energy of the saddle less that of the path's end.", "eV": {"r²SCAN+rVV10": 4.82, "HSE06-D3(BJ)": 4.9, "rev-vdW-DF2": 4.77, "RPBE": 4.75}, "agreement": "The slab's 3 methods with dispersion span 0.13 eV, or 3% of r²SCAN+rVV10's value.", "zero_point_term_to_add_eV": {"r²SCAN+rVV10": -0.03}}, {"quantity": "reaction energy", "definition": "The energy of the path's end less that of the reactants apart. It's negative where the step releases energy. The product is the minimum in which this path ends, and may not be the lowest.", "eV": {"r²SCAN+rVV10": -5.6, "HSE06-D3(BJ)": -5.42, "rev-vdW-DF2": -5.39, "RPBE": -4.6}, "agreement": "The slab's 3 methods with dispersion agree on the sign, and span 0.21 eV, or 4% of r²SCAN+rVV10's value. RPBE, without dispersion, has the same sign as r²SCAN+rVV10.", "zero_point_term_to_add_eV": {"r²SCAN+rVV10": 0.0}}, {"quantity": "reaction energy to the lowest product found", "definition": "The energy of splitting into the same fragments, to the lowest product of a separate search over sites and conformers, which a learned potential proposed and DFT relaxed. No path to that product was calculated. This case's series take this value. In it C124 is bonded to H125, N99 and F127; F126 is bonded to Si85; F128 is bonded to Si91.", "eV": {"r²SCAN+rVV10": -5.88, "HSE06-D3(BJ)": -5.64, "rev-vdW-DF2": -5.45, "RPBE": -4.57}, "agreement": "The slab's 3 methods with dispersion agree on the sign, and span 0.43 eV, or 7% of r²SCAN+rVV10's value. RPBE, without dispersion, has the same sign as r²SCAN+rVV10."}], "rate_constants": {"about": "log₁₀ of rates in s⁻¹ over one saddle at one site, by harmonic transition-state theory. Each takes its method's energies, and r²SCAN+rVV10's quantum vibrations of the atoms that the zero-point terms cover, with those under 50 cm⁻¹ raised to that. The spread is that of the methods with dispersion. It isn't the whole error, since tunnelling, other paths, anharmonic motion and the other atoms' entropy are left out. None is given where a barrier is too low for the theory, or from a molecule that the method binds by under 3kT. They haven't been checked against measurements, and aren't rates of growth or etching.", "tables": [{"of": "From the gas over the saddle. It's for a free site and an ideal gas at 1 Torr, and holds while adsorbed molecules mostly desorb again. None is given where they would mostly fill the site.", "rates": [{"celsius": 600, "log10_per_second": {"r²SCAN+rVV10": null, "HSE06-D3(BJ)": 4.5, "rev-vdW-DF2": null, "RPBE": 0.7}}]}, {"of": "From the path's start over the saddle. The molecule can desorb instead, so this doesn't rank gases by how readily they react.", "rates": [{"celsius": 25, "log10_per_second": {"r²SCAN+rVV10": 10.4, "HSE06-D3(BJ)": 9.2, "rev-vdW-DF2": 11.0, "RPBE": null}, "spread_in_decades": 1.8}, {"celsius": 250, "log10_per_second": {"r²SCAN+rVV10": 11.5, "HSE06-D3(BJ)": 10.8, "rev-vdW-DF2": 11.8, "RPBE": null}, "spread_in_decades": 1.0}, {"celsius": 600, "log10_per_second": {"r²SCAN+rVV10": 12.0, "HSE06-D3(BJ)": 11.6, "rev-vdW-DF2": 12.2, "RPBE": null}, "spread_in_decades": 0.6}]}, {"of": "Backwards from the path's end over the saddle. ", "rates": [{"celsius": 25, "log10_per_second": {"r²SCAN+rVV10": -67.8, "HSE06-D3(BJ)": -69.2, "rev-vdW-DF2": -67.1, "RPBE": -66.6}, "spread_in_decades": 2.1}, {"celsius": 250, "log10_per_second": {"r²SCAN+rVV10": -32.8, "HSE06-D3(BJ)": -33.6, "rev-vdW-DF2": -32.4, "RPBE": -32.1}, "spread_in_decades": 1.2}, {"celsius": 600, "log10_per_second": {"r²SCAN+rVV10": -14.2, "HSE06-D3(BJ)": -14.7, "rev-vdW-DF2": -13.9, "RPBE": -13.8}, "spread_in_decades": 0.8}]}]}, "states": {"about": "All of these are r²SCAN+rVV10's, unless a key names another method. An atom's number is its place in the cell, and a bonded neighbour is any atom within about 1.3 times the sum of the covalent radii, which at a saddle can be a mere contact. Energies count from the surface before the step, with any arriving gas far away. An imaginary wavenumber is from DFT's curvature along a direction that the optimiser's model gave, so its size is roughly a lower limit. Stiff vibrations are the harmonic ones above 1300 cm⁻¹, of the atoms around the reacting bonds alone. A slab's gap and edges are those of the whole thin slab at its k-points, surface states and underside included, so they aren't the material's own. Where a molecule has no bound empty level, its LUMO is a state of its box. The dipole is the whole cell's, and is positive where its positive end is on top. Bader's charges are from VASP's smooth valence density, in basins that critic2 found, and in tests lay up to 0.23 e from those of our DFT code (about 6% of Si's, and 10% of H's). ", "in_order": [{"state": "the surface before the step", "is": "a minimum", "bonded_neighbours_Å": {"Si85": "N99 1.60, N79 1.70, N94 1.74", "N103": "Si93 1.60, Si67 1.68"}, "bader_charges_e": {"Si85": 2.91, "N103": -2.15}, "gap_eV": {"r²SCAN+rVV10": 2.87, "HSE06-D3(BJ)": 3.77}, "band_edges_from_the_vacuum_eV": {"r²SCAN+rVV10": {"highest_filled": -6.21, "lowest_empty": -3.33}, "HSE06-D3(BJ)": {"highest_filled": -6.76, "lowest_empty": -2.99}}, "dipole_e_Å": -1.15}, {"state": "the arriving gas", "is": "a molecule of CHF₃", "lengths_Å": {"F126–C124": 1.34}, "stiff_vibrations_per_cm": [1368, 1372, 3106], "bonded_neighbours_Å": {"C124": "H125 1.09, F126 1.34, F128 1.34, F127 1.34", "F126": "C124 1.34"}, "bader_charges_e": {"C124": 1.88, "F126": -0.67}, "homo_lumo_gap_eV": {"r²SCAN+rVV10": 9.81, "HSE06-D3(BJ)": 10.62}}, {"state": "the path's start", "is": "a minimum", "energy_eV": -0.96, "lengths_Å": {"F126–C124": 1.57, "Si85–F126": 1.8, "N103–C124": 2.93}, "stiff_vibrations_per_cm": [1341, 3178], "bonded_neighbours_Å": {"Si85": "N99 1.61, N79 1.72, N94 1.78, F126 1.80", "N103": "Si93 1.60, Si67 1.69", "C124": "H125 1.09, F128 1.29, F127 1.30, F126 1.57", "F126": "C124 1.57, Si85 1.80"}, "bader_charges_e": {"Si85": 3.07, "N103": -2.15, "C124": 1.71, "F126": -0.71, "sum over the atoms from the gas": -0.04}, "gap_eV": {"r²SCAN+rVV10": 2.75, "HSE06-D3(BJ)": 3.65}, "dipole_e_Å": -0.79}, {"state": "the saddle", "is": "a saddle", "energy_eV": -0.78, "lengths_Å": {"F126–C124": 2.41, "Si85–F126": 1.63, "N103–C124": 2.83}, "stiff_vibrations_per_cm": [1473, 2879], "bonded_neighbours_Å": {"Si85": "N99 1.62, N79 1.76, N94 1.81, F126 1.63", "N103": "Si93 1.60, Si67 1.69", "C124": "H125 1.11, F127 1.26, F128 1.26", "F126": "Si85 1.63"}, "bader_charges_e": {"Si85": 3.11, "N103": -2.14, "C124": 1.6, "F126": -0.85, "sum over the atoms from the gas": -0.1}, "gap_eV": {"r²SCAN+rVV10": 0.43, "HSE06-D3(BJ)": 1.32}, "dipole_e_Å": -0.62}, {"state": "the path's end", "is": "a minimum", "energy_eV": -5.6, "lengths_Å": {"F126–C124": 4.87, "Si85–F126": 1.57, "N103–C124": 3.93}, "stiff_vibrations_per_cm": [1437, 3122], "bonded_neighbours_Å": {"Si85": "F126 1.57, N79 1.74, N99 1.78, N94 1.84", "N103": "Si93 1.59, Si67 1.67", "C124": "H125 1.09, N97 1.25, F127 1.34", "F126": "Si85 1.57"}, "bader_charges_e": {"Si85": 3.11, "N103": -2.15, "C124": 1.43, "F126": -0.84, "sum over the atoms from the gas": -0.74}, "gap_eV": {"r²SCAN+rVV10": 1.85, "HSE06-D3(BJ)": 2.72}, "dipole_e_Å": -1.29, "other_bonds_since_the_reactants": "Si86–N101, Si89–N99, Si90–F128 and N97–C124 formed, and Si86–N97 and C124–F128 parted"}]}, "structures": {"about": "Positions in Å of the reacting groups and the atoms that hold them, with the vacuum along +z. The minima and saddles are r²SCAN+rVV10's. The slab is periodic in its plane, so two bonded atoms may be printed a cell apart.", "the path's start": "Si67 2.67 -0.19 11.61; N79 2.01 1.42 11.58; Si85 1.35 2.25 12.94; Si90 3.87 -3.84 12.79; Si93 1.39 -2.36 12.78; N94 2.19 3.79 13.24; N97 6.33 -1.40 13.05; N99 -0.26 2.35 13.03; N103 2.23 -1.02 13.02; C124 3.18 0.83 15.08; H125 3.80 0.56 14.22; F126 1.86 1.38 14.42; F127 3.59 1.83 15.79; F128 2.73 -0.12 15.82", "the saddle": "Si67 2.65 -0.18 11.60; N79 2.00 1.42 11.58; Si85 1.38 2.17 13.04; Si90 3.87 -3.86 12.78; Si93 1.38 -2.38 12.77; N94 2.19 3.78 13.24; N97 6.31 -1.38 13.07; N99 -0.23 2.33 13.04; N103 2.26 -1.06 12.99; C124 4.08 0.18 14.77; H125 4.22 0.14 13.68; F126 2.04 1.38 14.30; F127 4.55 1.09 15.50; F128 3.54 -0.74 15.44", "the path's end": "Si67 2.65 -0.19 11.64; N79 1.87 1.38 11.61; Si85 1.16 1.97 13.09; Si90 4.03 -3.73 13.07; Si93 1.44 -2.41 12.78; N94 1.91 3.65 13.21; N97 6.45 -1.26 12.98; N99 -0.60 1.74 12.98; N103 2.21 -1.04 13.01; C124 6.00 -0.87 14.07; H125 4.99 -0.54 14.34; F126 1.64 1.30 14.43; F127 6.81 -0.76 15.13; F128 4.41 -2.85 14.35"}, "notes_on_the_results": {"doubts": ["By the path's end, Si86–N97 and C124–F128 parted too. The search didn't ask for that, and the energies include it."]}, "run_times": ["search for the step's paths with the learned potential PET-MAD and D3(BJ) (128 atoms): 5,072 s on 16 vCPUs (AMD EPYC).", "starts for a second search with the learned potential PET-MAD and D3(BJ) (128 atoms): 456 s on 8 vCPUs (AMD EPYC).", "searches for saddles and their ends with a learned potential, and not DFT (128 atoms): 178 s on one shared H100.", "r²SCAN+rVV10 relaxation in VASP, with the learned potential PET-MAD choosing the steps (123 atoms): 461 s on 16 vCPUs (AMD EPYC).", "r²SCAN+rVV10 single point in VASP, after a rough start in RPBE, 8 runs (123 to 128 atoms): 223 to 405 s each on 32 vCPUs (AMD EPYC, Intel Xeon).", "r²SCAN+rVV10 relaxation of a molecule in VASP, with the learned potential PET-MAD choosing the steps (5 atoms): 305 s on 8 vCPUs (AMD EPYC).", "r²SCAN+rVV10 single point of a molecule in VASP, after a rough start in RPBE (5 atoms): 122 s on 8 vCPUs (AMD EPYC).", "r²SCAN+rVV10 search for saddles and their ends in VASP, with the learned potential PET-MAD choosing the steps (128 atoms): 3,777 s on 32 vCPUs (AMD EPYC).", "r²SCAN+rVV10 relaxation in VASP, with the learned potential PET-MAD choosing the steps, 4 runs (128 atoms): 309 to 1,697 s each on 32 vCPUs (AMD EPYC, Intel Xeon).", "rev-vdW-DF2 single point in VASP, after a rough start in RPBE, 5 runs (123 to 128 atoms): 168 to 1,469 s each on 16 vCPUs (AMD EPYC).", "RPBE single point in VASP, after a rough start in RPBE, 5 runs (123 to 128 atoms): 141 to 1,400 s each on 16 vCPUs (AMD EPYC).", "HSE06-D3(BJ) single point in VASP, after a rough start in RPBE, 5 runs (123 to 128 atoms): 426 to 918 s each on 32 vCPUs (AMD EPYC, Intel Xeon).", "rev-vdW-DF2 single point of a molecule in VASP, after a rough start in RPBE (5 atoms): 44 s on 8 vCPUs (Intel Xeon).", "RPBE single point of a molecule in VASP, after a rough start in RPBE (5 atoms): 19 s on 8 vCPUs (Intel Xeon).", "HSE06-D3(BJ) single point of a molecule in VASP, after a rough start in RPBE (5 atoms): 35 s on 8 vCPUs (Intel Xeon).", "r²SCAN+rVV10 force constants by finite differences in VASP, 4 runs (123 to 128 atoms): 2,104 to 5,236 s each on 32 vCPUs (AMD EPYC).", "r²SCAN+rVV10 force constants by finite differences in VASP (5 atoms): 660 s on 8 vCPUs (AMD EPYC)."]}